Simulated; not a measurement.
{"formula": "Ta3N5", "space_group": "Cmcm", "property": "a dopant's or impurity's charge states, levels and formation energy", "of": {"defect": "O on N's site", "site": ["N", "8f", 0, 0.047, 0.1187]}, "series": ["Guests on N's site in Ta3N5 (Cmcm)", "O on N's site in different crystals"], "results": {"r²SCAN": {"method": {"name": "r²SCAN supercell at one k-point, searched from several starting structures in PBEsol, corrected for its size, and set against HSE06's band edges, with the energies of the states that are stable or nearly so from a larger supercell of 160 atoms", "program": "VASP 6.6.1 for the supercells and the alignment of the band edges, and our DFT code for the host's permittivities, gap in HSE06 and competing phases, with our own scripts for the search, the relaxations and the size correction", "known_error": "As it's run here, 16 levels of single donors were 0.12 eV from measured ones on average, or 39% of their mean depth. It gave no value for 4 more, which may be the harder ones. The tests of the method as it's run here weren't blind: the calculation, and our rules for which values count, were refined after results on those cases had been seen, though nothing was fitted to them. With earlier builds and no larger supercell, a blind test missed our pass mark on 20 donors, whose depths were 0.15 eV from measured ones on average (75% of the mean depth). Formation energies were checked only for 8 interstitial 3d metals in Si, and were 0.43 eV (16%) from measured ones on average, and mostly too low.", "formation_energies": "They are VASP's, all lowered by 0.04 eV, which is our DFT code's difference from it on single points at a charge of +1, each with its own elements. That is because VASP's PAW files here are lighter."}, "values": {"host_band_gap_in_HSE06_eV": 2.27, "stable_charges": [1, 0], "further_charges_may_be_stable": true, "transition_levels": [{"charges": "+1/0", "rests_on": "a hydrogen-like model with r²SCAN's band mass", "above_valence_band_eV": 2.27, "below_conduction_band_eV": 0.0, "kind": "shallow donor"}], "formation_energy_with_fermi_level_at_valence_band_top_eV": {"+1": -1.84, "0": 0.42}, "formation_energy_with_fermi_level_in_mid_gap_eV": -0.71, "growth_for_these_energies": {"chemical_potentials_from_elements_at_0_K_eV": {"O": -3.82, "N": -1.02}, "in_equilibrium_with": ["solid TaN from the Materials Project", "solid TaON from the Materials Project"]}}, "bader_charges": {"method": "Bader's partition of r²SCAN's density in our DFT code, on VASP's structures and spins, in units of e. They are usually much smaller than formal charges.", "by_the_cell's_charge": {"+1": {"guest": -1.29, "atom_that_it_replaces": -1.56, "nearest_neighbours": [{"element": "Ta", "count": 3, "mean_charge": 2.77, "in_the_perfect_crystal": 2.71}]}}}, "second_code": {"method": "Our DFT code repeated the stable states in r²SCAN as single points on VASP's structures and spins, with its own PAW files and its own energies of the elements. It then searched each for a lower electronic state, with the spin free and the atoms held. The structures, the band edges, any change in a larger supercell and any hydrogen-like estimate are taken from the first calculation, so those aren't checked.", "formation_energy_from_the_elements_in_mid_gap": {"VASP_eV": -3.48, "dft_eV": -3.51, "difference_as_percent": -1.1}, "search_by_charge": {"+1": "It found no state more than 0.05 eV lower."}}}, "HSE06": {"method": {"name": "HSE06 supercell at one k-point, with the atoms relaxed from where r²SCAN left them after a search in PBEsol, and corrected for its size, with r²SCAN's changes of energy in a larger supercell of 160 atoms", "program": "Our DFT code, after the semilocal runs in VASP 6.6.1, with our own scripts for the search, the relaxations and the size correction", "known_error": "As it's run here, 19 levels of single donors were 0.10 eV from measured ones on average, or 32% of their mean depth. It gave no value for 1 more, which may be the harder ones. The tests of the method as it's run here weren't blind: the calculation, and our rules for which values count, were refined after results on those cases had been seen, though nothing was fitted to them. With an earlier build of VASP, no larger supercell and the atoms held, a blind test missed our pass mark on 20 donors, whose depths were 0.13 eV from measured ones on average (59% of the mean depth)."}, "values": {"host_band_gap_eV": 2.27, "stable_charges": [1, 0], "further_charges_may_be_stable": true, "transition_levels": [{"charges": "+1/0", "rests_on": "a hydrogen-like model with r²SCAN's band mass", "above_valence_band_eV": 2.27, "below_conduction_band_eV": 0.0, "kind": "shallow donor"}]}}, "DD-RSH-CAM": {"method": {"name": "DD-RSH-CAM supercell at one k-point, with the atoms relaxed from where r²SCAN left them after a search in PBEsol, and corrected for its size, with r²SCAN's changes of energy in a larger supercell of 160 atoms", "program": "Our DFT code, after the semilocal runs in VASP 6.6.1, with our own scripts for the search, the relaxations and the size correction", "known_error": "As it's run here, 20 levels of single donors were 0.15 eV from measured ones on average, or 50% of their mean depth, and mostly too deep. The tests of the method as it's run here weren't blind: the calculation, and our rules for which values count, were refined after results on those cases had been seen, though nothing was fitted to them. With an earlier build of VASP, no larger supercell and the atoms held, a blind test missed our pass mark on 17 donors, whose depths were 0.19 eV from measured ones on average (79% of the mean depth)."}, "values": {"host_band_gap_eV": 2.31, "stable_charges": [1, 0], "further_charges_may_be_stable": true, "transition_levels": [{"charges": "+1/0", "rests_on": "a hydrogen-like model with r²SCAN's band mass", "above_valence_band_eV": 2.31, "below_conduction_band_eV": 0.0, "kind": "shallow donor"}]}}}, "agreement": "The functionals r²SCAN, HSE06 and DD-RSH-CAM agree that this defect can turn positive (a donor level), and that it is stable at a charge of +1 and 0. A level counts here however deep it is, and needn't dope the crystal. Further charges may be stable in each. The one level that can be compared is (+1/0): r²SCAN, HSE06 and DD-RSH-CAM make it shallow by the same hydrogen-like model, and differ by under 1% of the gap. These results aren't independent: the hybrids start from r²SCAN's structures and spins, or from each other's, and try no other charge, and r²SCAN takes HSE06's band edges.", "formation_energy_from_the_elements_in_mid_gap": {"about": "The guest comes from its element at 0 K, and any atom that it replaces returns to its own, so no compound limits their chemical potentials. The Fermi level is in the middle of HSE06's gap, and each method has its own lowest charge there. The elements have r²SCAN's structures and magnetic orders in each method, but for weak moments and moves worth under 0.05 eV, and any change that r²SCAN found in a larger supercell is added in each. Unless it's noted otherwise, the r²SCAN and rev-vdW-DF2 values are VASP's, shifted by our DFT code's difference from it on single points in r²SCAN. The HSE06 value comes from the same code and supercells as its levels, with no dispersion forces. The rev-vdW-DF2 value comes from single points in VASP on r²SCAN's structures and spins, at each charge within 0.5 eV of the lowest in r²SCAN. HSE06's and rev-vdW-DF2's formation energies haven't been checked against measurements.", "r²SCAN": {"program": "VASP, shifted towards our DFT code", "charge": 1, "energy_eV": -3.51}, "HSE06": {"program": "our DFT code", "charge": 1, "energy_eV": -3.57, "by_charge_with_fermi_level_at_valence_band_top_eV": {"+1": -4.71}}, "rev-vdW-DF2": {"program": "VASP, shifted towards our DFT code", "charge": 1, "energy_eV": -3.37}, "agreement": {"on_the_sign": "they agree", "spread_eV": 0.2, "spread_as_percent_of_the_mean_size": 6}}, "explaining_quantities": {"about": "These are for the first supercell, and the charges that came out stable, except those whose energy is only an estimate. Each functional relaxes from the last one's structure, and stops once it's predicted to gain under 8 meV more (16 in r²SCAN, after its first step), so distances may be a few hundredths of an Å off its own minimum, or still the last one's. One k-point can split bonds that should be equal, by as much as 6% for a soft centre in a narrow gap, and so a splitting of that size doesn't show a real distortion. A guest's move off its site may be false too. Orbitals are Kohn–Sham ones at the supercell's one k-point, which misses the band edges, and count from that functional's own valence-band top with no correction for the cell's charge, so they aren't transition levels. The nearest atoms needn't all be bonded.", "host_band_edges_on_r²SCAN's_structure_with_the_mean_potentials_aligned": {"r²SCAN": {"valence_band_top_eV": 0.0, "conduction_band_bottom_eV": 1.58}, "HSE06": {"valence_band_top_eV": -0.42, "conduction_band_bottom_eV": 1.85}}, "host_static_permittivity_in_r²SCAN_principal_values": [33.6, 38.1, 57.0], "r²SCAN": {"moments_and_shares": "within VASP's atomic spheres", "nearest_atoms_of_the_replaced_atom_Å": {"Ta": [1.95, 2.04, 2.05]}, "by_charge": {"+1": {"no_atom_moved_in_this_functional": true, "nearest_atoms_Å": {"Ta": [2.0, 2.11, 2.13]}, "guest_off_its_site_Å": 0.03, "largest_move_of_a_host_atom_Å": 0.11, "the_cell's_moment_μB": 0, "highest_filled_orbital": {"eV": -0.25, "percent_on_the_guest": 0}, "lowest_empty_orbital": {"eV": 2.08, "percent_on_the_guest": 0}}}}, "HSE06": {"moments_and_shares": "Hirshfeld's and Voronoi's, in our DFT code", "nearest_atoms_of_the_replaced_atom_Å": {"Ta": [1.95, 2.04, 2.04]}, "by_charge": {"+1": {"no_atom_moved_in_this_functional": true, "nearest_atoms_Å": {"Ta": [2.0, 2.11, 2.12]}, "guest_off_its_site_Å": 0.03, "largest_move_of_a_host_atom_Å": 0.11, "the_cell's_moment_μB": 0, "highest_filled_orbital": {"eV": -0.27, "percent_on_the_guest": 0}, "lowest_empty_orbital": {"eV": 2.8, "percent_on_the_guest": 0}}}}, "DD-RSH-CAM": {"moments_and_shares": "Hirshfeld's and Voronoi's, in our DFT code", "nearest_atoms_of_the_replaced_atom_Å": {"Ta": [1.95, 2.04, 2.04]}, "by_charge": {"+1": {"no_atom_moved_in_this_functional": true, "nearest_atoms_Å": {"Ta": [2.0, 2.11, 2.12]}, "guest_off_its_site_Å": 0.03, "largest_move_of_a_host_atom_Å": 0.11, "the_cell's_moment_μB": 0, "highest_filled_orbital": {"eV": -0.27, "percent_on_the_guest": 0}, "lowest_empty_orbital": {"eV": 2.84, "percent_on_the_guest": 0}}}}}, "structure": {"host": {"relaxed_in": "r²SCAN", "relaxed_by": "our DFT code", "cell": {"a": 3.872, "b": 10.262, "c": 10.298}, "sites": [["Ta", "4c", 0, 0.1966, 0.25], ["Ta", "8f", 0, 0.1334, 0.56], ["N", "4c", 0, 0.763, 0.25], ["N", "8f", 0, 0.047, 0.1187], ["N", "8f", 0, 0.3079, 0.0741]], "starting_structure": "a measured one from the Crystallography Open Database"}, "defect_in_r²SCAN": {"supercell_vectors_Å": [[0.0, -10.262, 0.0], [0.0, 0.0, 10.298], [-9.681, -5.131, 0.0]], "the_16_nearest_atoms_from_the_guest_by_charge_Å": {"+1": [["Ta", 0.0, -1.91, -0.6], ["Ta", -0.01, 1.55, 1.44], ["Ta", 0.0, 0.93, -1.91], ["N", 0.01, -0.95, -2.4], ["N", 0.0, 2.61, -0.44], ["N", 0.0, -0.01, 2.7], ["N", -1.94, 1.49, -1.96], ["N", 1.95, 1.48, -1.96], ["N", -1.94, -2.44, -0.43], ["N", 1.94, -2.45, -0.43], ["N", 0.0, -2.9, 1.37], ["N", 1.93, 2.2, 1.38], ["N", -1.94, 2.21, 1.38], ["Ta", 0.0, -1.87, 3.33], ["Ta", -1.92, 3.27, -0.56], ["Ta", 1.93, 3.27, -0.57]]}}}, "notes": {"on all the methods": ["Charges from +1 to −1 were calculated, in a supercell of 80 atoms whose images lie 10.3 Å apart. There, at one mean-value k-point, away from Γ, VASP relaxed 38 defect structures with PBEsol, and then, with r²SCAN, the best at each charge that the defect held. A relaxation stops, often at its first step in the second functional, once it is predicted to gain under 4 meV more in the first or 8 meV in the second (16 after its first step), and that gain is counted. One that runs out of steps may have up to 50 meV left. The size correction (after Kumagai and Oba) uses a static permittivity of 34 to 57 by axis. Of the structures in PBEsol, 4 began from random distortions on the reported site, at a charge of +1. Where PBEsol left other forms near the best there, the lowest few were relaxed in r²SCAN too. That stage found no clearly lower state that is counted. Each of three sites of N had its own search through the charges. The numbers here are for the site N2, on which the defect costs least in r²SCAN, to within 0.05 eV, at a charge of +1.", "At a charge of −1 the extra electrons spread widely from each of the search's usual starting structures that settled in PBEsol, whose conduction band lies too low. So four distorted starting structures were relaxed again at a k-point where that band lies 0.11 eV higher. None gave a settled structure with those electrons localised in the gap. A DX centre isn't ruled out.", "The levels on the other sites are only for information, and are from r²SCAN's energies in the first supercell, counted from HSE06's valence-band top. On N3 it costs 0.09 eV more in mid-gap, and has (+1/0) shallow, under 0.01 eV from the conduction-band bottom by a hydrogen-like model. On N1 it costs 0.25 eV more in mid-gap, and has (+1/0) shallow, under 0.01 eV from the conduction-band bottom by a hydrogen-like model.", "Only the nearest neighbours are listed, so longer bonds may be left out.", "An element's sites are numbered in the order in which the structure lists them.", "Every value leaves out spin–orbit coupling, which in r²SCAN hardly changes the host's gap.", "The host was relaxed with its symmetry kept. On a coarser k-mesh that both codes took, VASP's gap with the supercell's PAW files differs from our DFT code's in HSE06 by −0.074 eV (−3.2%), and in DD-RSH-CAM by −0.147 eV (−6.4%). The conduction-band bottom is set by our DFT code's gap, so depths below it from VASP's cells would change by as much against VASP's own.", "DD-RSH-CAM's share of exact exchange comes from the electronic permittivity in r²SCAN, and wasn't made self-consistent. Fitted to the screening in the random-phase approximation on r²SCAN's bands, its inverse range is 1.43 Å⁻¹.", "The search can still miss a lower structure. In 91 settled defects of a random sample, twelve further random starting structures at each charge that they held lowered the least energy at some Fermi level by over 0.1 eV in 11, in r²SCAN's first supercell. The median of those falls was 0.4 eV (17% of the gap), and the largest 1.9 eV. Counting unstable charges too, 27 of 424 states fell by over 0.1 eV. This record's values include no such further random structures.", "To scale any error here, 0.1 eV is 4.4% of this crystal's gap in HSE06. The tests and other runs of ours that the methods' notes cite mostly used earlier builds of the programs."], "on r²SCAN": ["Aligned by the mean electrostatic potential, HSE06's valence-band top lies 0.42 eV below r²SCAN's, and its conduction-band bottom 0.26 eV above r²SCAN's, whose gap is 1.58 eV with the supercell's settings. Unless it is said below, a deep level stays put while those edges move, so its depth changes by that edge's shift.", "With r²SCAN, VASP also relaxed the states that are stable or nearly so in a larger supercell, of 160 atoms whose images lie 12.9 Å apart, and corrected them likewise. That changed their energies by −0.01 eV at +1. The results include those changes, while the structures are the first cell's. Any other charge takes the change of the nearest one that was repeated. Counting from the valence-band top, the first cell alone gave (+1/0) shallow, under 0.01 eV from the conduction-band bottom by a hydrogen-like model.", "The level (+1/0) is shallow: no deeper state of its electron was found by a search that began in PBEsol, and a hydrogen-like model with a calculated band mass of 0.46 free-electron masses binds it by under 0.01 eV.", "At a charge of +1, it has 3 Ta at 2.00 to 2.13 Å, where N had 3 Ta at 1.95 to 2.05 Å.", "By these energies the crystal can't form from N₂ at 1000 K and 1 bar (−1.03 eV for N), so the growth that needs the least of that gas is taken, whether or not it is the best.", "With the Fermi level less than 1.84 eV above the valence-band top its energy is below zero, so it would form until it had pushed the Fermi level back.", "The chemical potentials rest on energies at 0 K in r²SCAN, by our DFT code, of the elements, the host and any competing phases, each relaxed within its symmetry and searched for lower magnetic states in small cells. Those phases were picked from lists of known and predicted crystals by earlier calculations and learned potentials' estimates, so one may have been missed. Unmeasured cells that seem to be only the host with a little of the guest weren't counted."], "on HSE06": ["Our DFT code then relaxed the perfect cell and two of the defect's structures in HSE06, on the same lattice. The perfect cell's atoms moved by up to 0.01 Å, which gained 0.03 eV, and the defect's structures were given the same moves beforehand. The valence-band top and the gap of 2.27 eV are HSE06's by our DFT code for the crystal's own cell, whose atoms were relaxed likewise, but on a k-mesh and with its symmetry kept. That hardly changed the gap.", "At each structure's end our DFT code searched for a lower electronic state, with the net spin free. The atoms were held in that search, so it can miss a state that is lower only once they have moved. For the states that count it found none more than 0.03 eV lower.", "With r²SCAN, VASP also relaxed the states that are stable or nearly so in a larger supercell, of 160 atoms whose images lie 12.9 Å apart, and corrected them likewise. That changed their energies by −0.01 eV at +1. HSE06 wasn't run in that cell, and its energies at those charges are given the same changes. Any other charge takes the change of the nearest one that was repeated.", "As the Fermi level rises through the gap, the defect's charge goes from +1 to 0. (+1/0) is shallow: no deeper state of its electron was found, and a hydrogen-like model with a calculated band mass of 0.46 free-electron masses binds it by under 0.01 eV. No negative state was found to be stable in the gap.", "Counting from the valence-band top, the study from r²SCAN's energies, in the same gap, has (+1/0) shallow, under 0.01 eV from the conduction-band bottom by a hydrogen-like model.", "At a charge of +1, it has 3 Ta at 2.00 to 2.12 Å, where N had 3 Ta at 1.95 to 2.05 Å.", "In HSE06 some of the charge is in a band at a charge of 0, so that state is left out.", "The defect's own relaxation in HSE06 gained 0.00 eV at +1.", "These further numbers aren't settled. A state at a charge of 0 isn't counted, since some of the charge is in a band. If it is counted, then by HSE06's own states, at +1 and 0, (+1/0) lies 0.33 eV inside the conduction band. The energy of so spread an electron depends on the cell. At its one k-point, the perfect crystal's lowest empty level lies 0.55 eV above the conduction-band bottom, and the electron gains up to 0.13 eV by exchange with itself.", "A shallow level's depth isn't the hybrid's own, since the model takes the mass and permittivity that the study in r²SCAN used."], "on DD-RSH-CAM": ["Our DFT code then relaxed the perfect cell and two of the defect's structures in DD-RSH-CAM, on the same lattice. The perfect cell's atoms moved by up to 0.01 Å, which gained 0.04 eV, and the defect's structures were given the same moves beforehand. The valence-band top and the gap of 2.31 eV are DD-RSH-CAM's by our DFT code for the crystal's own cell, whose atoms were relaxed likewise, but on a k-mesh and with its symmetry kept. That widened the gap by 0.01 eV. DD-RSH-CAM's share of exact exchange falls from 100% at short range to 11% at long range, which is the inverse of the crystal's electronic permittivity, and is half way between at 0.3 Å. Where a band edge is made of d levels whose shell isn't full, DD-RSH-CAM's gap can be far too wide: by 1 to 3 eV in the monoxides from MnO to NiO (Liu et al., 2020, J. Phys.: Condens. Matter 32, 015502). In our tests it is 0.7 eV too wide in TiO₂, whose shell is empty, and in LiCoO₂, whose cobalt has no moment, it is 6.5 eV where HSE06 gives 4.2.", "At each structure's end our DFT code searched for a lower electronic state, with the net spin free. The atoms were held in that search, so it can miss a state that is lower only once they have moved. For the states that count it found none more than 0.03 eV lower.", "With r²SCAN, VASP also relaxed the states that are stable or nearly so in a larger supercell, of 160 atoms whose images lie 12.9 Å apart, and corrected them likewise. That changed their energies by −0.01 eV at +1. DD-RSH-CAM wasn't run in that cell, and its energies at those charges are given the same changes. Any other charge takes the change of the nearest one that was repeated.", "As the Fermi level rises through the gap, the defect's charge goes from +1 to 0. (+1/0) is shallow: no deeper state of its electron was found, and a hydrogen-like model with a calculated band mass of 0.46 free-electron masses binds it by under 0.01 eV. No negative state was found to be stable in the gap.", "Counting from the valence-band top, the study from r²SCAN's energies, in HSE06's gap of 2.3 eV, has (+1/0) shallow, under 0.01 eV from the conduction-band bottom by a hydrogen-like model.", "At a charge of +1, it has 3 Ta at 2.00 to 2.12 Å, where N had 3 Ta at 1.94 to 2.05 Å.", "In DD-RSH-CAM some of the charge is in a band at a charge of 0, so that state is left out.", "The defect's own relaxation in DD-RSH-CAM gained 0.00 eV at +1.", "These further numbers aren't settled. A state at a charge of 0 isn't counted, since some of the charge is in a band. If it is counted, then by DD-RSH-CAM's own states, at +1 and 0, (+1/0) lies 0.26 eV inside the conduction band. The energy of so spread an electron depends on the cell. At its one k-point, the perfect crystal's lowest empty level lies 0.55 eV above the conduction-band bottom, and the electron gains up to 0.19 eV by exchange with itself.", "A shallow level's depth isn't the hybrid's own, since the model takes the mass and permittivity that the study in r²SCAN used."]}, "run_times": ["HSE06 single point, with a search for lower states, in our DFT code (80 atoms): 697 s on 8 vCPUs (AMD EPYC).", "HSE06 relaxation, with a search for lower states, in our DFT code, 3 runs (80 atoms): 701 to 2,313 s each on 8 vCPUs (AMD EPYC, Intel Xeon).", "HSE06 band edges of the host in our DFT code, 2 runs (16 atoms): 31 to 105 s each on 16 vCPUs (AMD EPYC, Intel Xeon).", "HSE06 relaxation of the host's own cell in our DFT code (16 atoms): 104 s on 8 vCPUs (AMD EPYC).", "DD-RSH-CAM single point, with a search for lower states, in our DFT code (80 atoms): 940 s on 8 vCPUs (AMD EPYC).", "DD-RSH-CAM relaxation, with a search for lower states, in our DFT code, 3 runs (80 atoms): 724 to 3,122 s each on 8 vCPUs (AMD EPYC).", "DD-RSH-CAM band edges of the host in our DFT code, 2 runs (16 atoms): 102 to 138 s each on 16 vCPUs (Intel Xeon).", "DD-RSH-CAM relaxation of the host's own cell in our DFT code (16 atoms): 138 s on 8 vCPUs (AMD EPYC).", "HSE06 single point of a reference in our DFT code, 2 runs (2 atoms): 6 to 10 s each on 8 vCPUs (AMD EPYC).", "r²SCAN single point, with a search for lower states, in our DFT code, 2 runs (80 atoms): 74 to 104 s each on 8 vCPUs (AMD EPYC).", "r²SCAN single point of a reference in our DFT code, 2 runs (2 atoms): 3 to 9 s each on 8 vCPUs (AMD EPYC)."]}